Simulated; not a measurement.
{"formula": "TlInF2", "space_group": "P4mm", "property": "effective masses", "method": {"name": "r²SCAN+rVV10 without spin–orbit coupling or phonons, as the bare bands' conductivity masses, averaged over each edge's carriers at 300 K", "program": "The DFT code and BoltzTraP2 26.3.1", "known_error": "Without spin–orbit coupling, masses in compounds of Tl, Pb, Bi, Po or At can be far off, and in our tests on two lead chalcogenides were about four times the measured ones or more."}, "notes": ["A carrier's mass is the harmonic mean over directions.", "The distance to the next band is the least at one k-point, among the states within 0.1 eV of the edge.", "Spin–orbit coupling on its heavy atoms can change the masses markedly.", "The remaining notes are on the crystal's structure and ground state.", "Without spin–orbit coupling, the gap in r²SCAN+rVV10 of a halide of Tl or Pb is typically about 10% too narrow.", "With spin–orbit coupling a gap in r²SCAN+rVV10 is usually too narrow, so it needn't be nearer the real one than the gap without."], "values": {"electron_mass_mₑ": 0.29, "electron_masses_by_direction_mₑ": {"in the ab plane": 0.23, "along c": 0.61}, "electron_density_of_states_mass_mₑ": 0.56, "effective_density_of_conduction_states_at_300_K_per_cm3": 1.1e+19, "conduction_bottom_at": "M", "distance_to_the_next_conduction_band_eV": 0.0, "hole_mass_mₑ": 0.6, "hole_masses_by_direction_mₑ": {"in the ab plane": 1.2, "along c": 0.3}, "hole_density_of_states_mass_mₑ": 0.76, "effective_density_of_valence_states_at_300_K_per_cm3": 1.6e+19, "valence_top_at": "Γ", "distance_to_the_next_valence_band_eV": "over 3"}, "structure": {"cell": {"a": 3.962, "c": 5.141}, "sites": [["Tl", "1a", 0, 0, 0], ["In", "1b", 0.5, 0.5, 0.4302], ["F", "2c", 0.5, 0, 0.6601]], "relaxed_in": "r²SCAN+rVV10", "starting_structure": "a calculated one from the Alexandria database"}, "ground_state": {"method": "r²SCAN+rVV10", "program": "dft", "energy_above_hull_meV_per_atom": 44, "magnetic_order": "none"}, "notes_on_the_results": {"notes": ["Two bands meet at the conduction bottom, to within 5 meV.", "Holes, whose edge lies at Γ: 1.19 mₑ in the ab plane and 0.30 along c, with a harmonic mean of 0.60. Their density-of-states mass, with all bands and valleys, is 0.76 mₑ. At the edge's own wavevector, the next band lies 4.68 eV lower. Among the states within 0.1 eV of the edge, that vertical distance falls to about 4.56 eV."]}, "run_times": {"this_property": ["r²SCAN+rVV10 single point with band energies, 7 runs (4 atoms, 256 k-points): from 6 s (bands at 1 k-point) to 13 s (bands at 320 k-points) on 4 vCPUs (Intel Xeon), summing to 79 s.", "BoltzTraP2, band interpolation and Boltzmann transport (4 atoms, 3 bands, 590 irreducible k-points): 40 s on 4 vCPUs (AMD EPYC).", "Together these used 7.9 vCPU-minutes."]}}